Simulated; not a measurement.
{"formula": "CaCuIn2", "space_group": "Cmcm", "property": "surface energy and work function", "of": {"face": "(0 0 1)", "termination": "In, with CaCu at 1.47 Å beneath it as cut"}, "method": {"name": "r²SCAN on a slab", "program": "dft", "known_error": "In our r²SCAN tests, work functions were 0.2 eV too low on average and up to 0.7 (37 faces of 16 crystals), and five elements' mean surface energies within 21% of measurement; compounds' are untested."}, "notes": ["The surface stress is rough: in our test on one face of a metal, it went from 0.8 to 1.9 N/m with the mesh and the thickness.", "The slab is bare and stoichiometric. A learned potential (PET-OMat) chose its cut and starting positions, from which r²SCAN relaxed it. A reconstruction may have been missed, and no other thickness was tried."], "structure": {"cell": {"a": 4.432, "b": 10.74, "c": 7.431}, "sites": [["Ca", "4c", 0, 0.067, 0.25], ["Cu", "4c", 0, 0.7846, 0.25], ["In", "8f", 0, 0.3557, 0.0516]], "relaxed_in": "r²SCAN", "starting_structure": "a measured one from the Crystallography Open Database", "slab": {"atoms": 16, "thickness_A": 14.9, "surface_cell": {"a": 4.43, "b": 5.81, "gamma": 67.6}}}, "values": {"surface_energy_J_per_m2": 1.12, "work_function_eV": 4.27, "tensile_surface_stress_averaged_over_directions_N_per_m": 1.5, "outer_atoms_move_out_from_slab_middle_A": {"In": 0.05}}, "ground_state": {"method": "r²SCAN", "program": "dft", "energy_above_hull_meV_per_atom": 39, "magnetic_order": "none"}, "notes_on_the_results": {"notes": ["The cut breaks 16.8 Ca–In (3.26 Å), 12.6 In–In (3.19 to 3.26 Å) and 8.4 Cu–In (2.70 Å) bonds per nm², for the two new faces together.", "Another cut of this face gives 1.05 J/m², as the mean of its two sides."]}, "run_times": {"this_property": ["The learned potential PET-OMat, first guess at the structure, which DFT may not use (8 atoms): 8 s on 4 vCPUs (AMD EPYC).", "The learned potential PET-OMat, screening and relaxations of candidate slabs, 3 runs (at most 112 atoms): from 27 s (1 face) to 1.9 min (14 faces) on 16 vCPUs, summing to 3.0 min.", "r²SCAN relaxation in a fixed cell, 5 runs (cell with vacuum): from 26 s (24 atoms, 45 k-points, 4 steps) to 1.7 min (32 atoms, 35 k-points, 5 steps) on 16 vCPUs (AMD EPYC), summing to 3.9 min.", "r²SCAN single point, 9 runs: from 14 s (8 atoms, 1,521 k-points) to 2.1 min (32 atoms, 70 k-points, cell with vacuum) on 16 vCPUs (AMD EPYC), summing to 6.1 min.", "Together these used 3.5 vCPU-hours.", "These runs were for 5 cuts of its faces together."]}}